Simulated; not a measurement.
{"formula": "WOF4", "space_group": "P-1", "property": "relaxed structure and ground state", "method": {"name": "r²SCAN0", "program": "dft", "in_general": "The crystal is relaxed with density functional theory in a plane-wave PAW code, using r²SCAN0, a hybrid of r²SCAN with a quarter of exact exchange, with spin. DFT starts from a learned potential's guess (PET-MAD or PET-OMat) where that lies near the starting structure, and from the starting structure too where the guess goes far. A few collinear magnetic orders are tried wherever a moment survives, and the relaxation keeps the starting symmetry unless such an order lowers it. All this is at 0 K, for perfectly ordered crystals, without zero-point energy, spin–orbit coupling, a Hubbard U or long-range dispersion forces. Here r²SCAN relaxes each crystal first and searches its magnetic orders. r²SCAN0 then relaxes it again on a coarser k-mesh, and its energy is corrected to the usual mesh by the change that r²SCAN shows between the two. In HSE06, where we tested it, that leaves an error of about 2 meV per atom in an insulator, and up to 20 in a metal. Where both functionals give a crystal no moments and a gap of over 0.15 eV, and r²SCAN shows that the coarser mesh displaces its structure, that is corrected in the same way.", "caveats": ["The real crystal has rings of four W joined through F, with O and F mixed on outer sites. This is an ordered model of it, in P-1."]}, "structure": {"cell": {"a": 5.119, "b": 8.66, "c": 8.693, "alpha": 111.97, "beta": 93.28, "gamma": 93.45}, "sites": [["W", "2i", 0.0211, 0.1925, 0.2791], ["W", "2i", 0.2615, 0.7258, 0.2508], ["O", "2i", 0.1337, 0.1677, 0.0976], ["O", "2i", 0.3646, 0.5414, 0.2263], ["F", "2i", 0.0845, 0.3326, 0.8305], ["F", "2i", 0.1088, 0.6041, 0.6661], ["F", "2i", 0.1284, 0.7814, 0.4662], ["F", "2i", 0.1109, 0.9854, 0.2942], ["F", "2i", 0.3131, 0.288, 0.4236], ["F", "2i", 0.312, 0.9108, 0.7838], ["F", "2i", 0.3401, 0.7447, 0.0567], ["F", "2i", 0.453, 0.1316, 0.6365]], "relaxed_in": "r²SCAN0", "starting_structure": "a guess, made by exchanging O and F in an entry of the Crystallography Open Database", "before_relaxation": {"space_group": "P-1", "cell": {"a": 5.15, "b": 8.676, "c": 8.676, "alpha": 112.42, "beta": 93, "gamma": 93}, "sites": [["W", "2i", 0, 0.2059, 0.2941], ["W", "2i", 0.2649, 0.7368, 0.2368], ["O", "2i", 0.1081, 0.1684, 0.1078], ["O", "2i", 0.3448, 0.5554, 0.228], ["F", "2i", 0.0782, 0.3331, 0.8331], ["F", "2i", 0.1081, 0.6078, 0.6684], ["F", "2i", 0.1285, 0.7816, 0.4734], ["F", "2i", 0.1285, 0.9734, 0.2816], ["F", "2i", 0.3103, 0.2844, 0.4224], ["F", "2i", 0.3103, 0.9224, 0.7844], ["F", "2i", 0.3448, 0.728, 0.0554], ["F", "2i", 0.4419, 0.1355, 0.6355]]}}, "values": {"volume_Å3_per_atom": 14.81, "density_g_per_cm3": 5.15, "formation_energy_eV_per_atom": -2.756, "band_gap_eV": 7.59, "least_direct_gap_eV": 7.6, "magnetic_order": "none"}, "notes_on_the_results": {"notes": ["Relaxed WOF₄: space group P-1, 24 atoms in the primitive cell, 14.81 Å³ per atom, 5.15 g/cm³", "Neighbours: W1 and W2 have 1 O at 1.65 Å and 5 F (4 at 1.82 to 1.93 and 1 at 2.32 Å) [WOF₅ octahedron, uneven bonds, angles 78 to 102°]. O1 and O2 have 1 W at 1.65 Å. F1, F2, F5, F6, F7 and F8 have 1 W at 1.82 to 1.84 Å. F3 and F4 have 2 W (1 at 1.93 and 1 at 2.32 Å) (166 to 171° apart).", "The strongest bonds, judged by their lengths, form separate W₄O₄F₁₆ groups, and the shortest contact between those is F–F at 2.70 Å.", "DFT ends in this structure both from the starting structure and from a learned potential's guess. Those two relaxations were in r²SCAN, from whose result r²SCAN0 went on.", "Formation energy: −2.756 eV per atom, from bcc W (space group Im-3m), O₂ molecules and F₂ molecules.", "Magnetism: no moments.", "r²SCAN had relaxed the crystal to 14.74 Å³ per atom.", "Band gap (r²SCAN0): 7.59 eV, indirect, from the zone-boundary point k = (0.5, −0.5, 0.5) to a point near k = (0.37, −0.54, 0.27). At their nearest, the two edges' k-points lie 0.26 Å⁻¹ apart. The least direct gap is 7.60 eV, at the zone-boundary point k = (0.5, −0.5, 0.5). On this structure r²SCAN's gap is 5.17 eV, and its least direct gap is 5.18 eV. Here k is in the reciprocal axes of the conventional cell."]}, "run_times": {"this_calculation": ["The learned potential PET-MAD, first guess at the structure, which DFT may not use (24 atoms): 15 s on 4 vCPUs (AMD EPYC).", "r²SCAN single point, 3 runs (24 atoms): from 14 s (128 k-points) to 27 s (36 k-points, spin-polarised) on 16 vCPUs, summing to 68 s.", "r²SCAN single point (24 atoms, 12 k-points): 6 s on 4 vCPUs (AMD EPYC).", "r²SCAN relaxation, 3 runs (24 atoms): from 13 s (36 k-points, 9 steps) to 27 s (128 k-points, 2 steps) on 16 vCPUs (AMD EPYC), summing to 53 s.", "r²SCAN0 relaxation (24 atoms, 12 k-points, 8 steps): 65 s on 16 vCPUs (AMD EPYC).", "r²SCAN single point with band energies, 2 runs (24 atoms, 36 k-points): 8 s (bands at 62 k-points) and 36 s (bands at 113 k-points) on 16 vCPUs.", "r²SCAN0 single point with band energies (24 atoms, 16 k-points, bands at 2 k-points): 39 s on 16 vCPUs (AMD EPYC).", "Together these used 73 vCPU-minutes."]}}